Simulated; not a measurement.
{"formula": "Al2SiO5", "space_group": "Pnma", "property": "point defect", "of": {"defect": "Sm on Al's site", "site": ["Al", "4c", 0.1549, 0.25, 0.3575]}, "method": {"name": "r²SCAN supercell at one k-point, searched from several starting structures in PBEsol, relaxed in VASP, given its energies by single points in our DFT code, corrected for its size, and set against HSE06's band edges, with the 4f electrons of Sm held in the core, as many as Sm³⁺ has", "program": "VASP 6.6.1 for the supercells' structures, with our DFT code for their energies, our DFT code for the band edges and the permittivity, and pydefect 0.10.1 for the correction", "known_error": "This sort of defect wasn't checked systematically, but donors' levels deeper than 0.1 eV were 0.4 eV from measured ones on average, and anion vacancies' 0.6 eV; any level at which the 4f shell of Sm gains or loses an electron is missing, and so is any charge that needs one, and localised holes were up to 0.8 eV too deep; formation energies were 0.5 eV off for Schottky and Frenkel pairs, nearly all in halides, and a like calculation of neutral oxygen vacancies was 0.8 eV off. All those tests but the oxygen vacancies' had VASP's energies for the supercells, and not our DFT code's. The cells weren't relaxed again in our DFT code, which would usually change the energies only slightly. A capture's relaxation and emission peak are more sensitive to that."}, "notes": ["An electron that might trap itself beside it wasn't sought. Only the nearest neighbours are listed, so longer bonds may be left out. HSE06 often makes so wide a gap too narrow, by a few tenths of an eV or, in the widest, by over 2 eV, so levels may lie further from one edge or both than is given, and one just inside the true gap may be missed. The edges' error also passes into the formation energies of charged states, and of those with a shallow or localised carrier.", "The remaining notes are on the crystal's structure and ground state.", "The gap in r²SCAN is typically 20 to 30% too narrow, by our tests."], "caution": "Some of these results are doubtful; see the notes after them.", "values": {"host_band_gap_eV": 7.07, "stable_charges": [1, 0, -2], "transition_levels": [{"charges": "+1/0", "above_valence_band_eV": 1.48, "below_conduction_band_eV": 5.59, "kind": "hole localised at the defect"}, {"charges": "0/-2", "above_valence_band_eV": 6.85, "below_conduction_band_eV": 0.22}], "formation_energy_with_fermi_level_at_valence_band_top_eV": {"+1": 1.46, "0": 2.94, "-1": 10.04, "-2": 16.63}, "formation_energy_with_fermi_level_in_mid_gap_eV": 2.94, "growth_for_these_energies": {"favours_the_defect": "most", "chemical_potentials_from_elements_at_0_K_eV": {"Sm": -8.35, "Al": -6.62}, "in_equilibrium_with": ["solid Al₂O₃ from the Materials Project", "solid Sm₂Si₂O₇ from the Materials Project"]}, "unpaired_electrons_outside_4f_shells": {"+1": 1, "0": 0, "-2": 0}, "capture_of_a_carrier": {"charge_before": 1, "captures": "electron", "zero_phonon_line_eV": 5.59, "relaxation_energy_eV": 1.84, "mean_phonon_energy_meV": 65, "huang_rhys_factor": null, "classical_barrier_to_nonradiative_capture_eV": 1.91, "emission_peak_if_radiative_eV": 3.75, "emission_width_at_300_K_eV": 0.88}}, "structure": {"cell": {"a": 7.68, "b": 5.767, "c": 7.499}, "sites": [["Al", "4a", 0, 0, 0], ["Al", "4c", 0.1549, 0.25, 0.3575], ["Si", "4c", 0.3403, 0.25, 0.8464], ["O", "4c", 0.0017, 0.25, 0.5231], ["O", "4c", 0.0665, 0.25, 0.1431], ["O", "4c", 0.4091, 0.25, 0.6399], ["O", "8d", 0.2227, 0.0143, 0.8742]], "relaxed_in": "r²SCAN", "starting_structure": "a measured one from the Crystallography Open Database"}, "ground_state": {"method": "r²SCAN", "program": "our DFT code", "energy_above_hull_meV_per_atom": 0, "magnetic_order": "none"}, "notes_on_the_results": {"notes": ["Charges from +2 to −2 were calculated, in a supercell of 64 atoms whose images lie 9.5 Å apart. There, at one mean-value k-point, away from Γ, VASP relaxed 21 defect structures with PBEsol, and then, with r²SCAN, the best at each charge that the defect held. A relaxation stops, often at its first step in the second functional, once it is predicted to gain under 4 meV more in the first or 8 meV in the second, and that gain is counted. One that runs out of steps may have up to 50 meV left. The size correction (after Kumagai and Oba) uses a static permittivity of 6.5 to 7.5 by axis. Of two sites it is on the one that is lowest at a charge of 0, by 0.61 eV in PBEsol. Its other charges were started only there, and on another site its levels may differ.", "Aligned by the mean electrostatic potential, HSE06's valence-band top lies 0.90 eV below r²SCAN's, and its conduction-band bottom 0.20 eV above r²SCAN's, whose gap is 5.97 eV with the supercell's settings. Unless it is said below, a deep level stays put while those edges move, so its depth changes by that edge's shift.", "The formation energies and levels are from single points in our DFT code with r²SCAN, at the same k-point, on the structures that VASP relaxed: the perfect cell's and the defect's at charges of +2, +1, 0, −1 and −2, and also as the trapped hole distorts it. The elements' energies are our DFT code's too, as the chemical potentials are. The structures, the spins, the orbitals that decide which states count and the relaxation that follows a capture are VASP's. So are r²SCAN's own gap and band edges above, and the energy by which the perfect crystal traps a carrier, which therefore compares only roughly with the energies here. Our DFT code holds the 4f electrons of Sm in the core too, with an f projector that was set by agreement with VASP.", "At the level (+1/0) the hole is localised on a single O (one with 3 Al neighbours). Its energy is taken from the orbital that it empties, in the distorted cell with that orbital filled, since r²SCAN would spread it out, and moves with the valence-band top from r²SCAN to HSE06. The level (0/−2) takes more than one electron at once (negative U), and there the charge −1 lies 0.26 eV higher.", "At a charge of 0, it has 4 O at 2.09 to 2.21 Å, where Al had 4 O at 1.71 to 1.80 Å, and lies 0.3 Å off the site, and one O atom has moved 0.8 Å away from the defect's site. At a charge of −2, it has 5 O at 2.11 to 2.39 Å, where Al had 4 O at 1.71 to 1.80 Å, and lies 0.4 Å off the site, and 2 O atoms have moved 0.8 to 0.9 Å off their sites. At a charge of +1 the defect has the localised hole. 80% of its orbital is on one O, with 8% on another O nearby. The first O's 3 bonds to Al, of 1.74 to 1.89 Å, lengthen by between 0.13 and 0.17 Å. Farther out, one O at 4.40 Å moves most, by 1.01 Å.", "At a charge of +1 the defect can capture an electron from the conduction-band bottom, which frees 5.59 eV. The atoms then move, by 6.1 amu^½ Å in mass-weighted distance, and give 1.84 eV to phonons, so the emission peaks at 3.75 eV. Of that relaxation, 0.48 eV is the correction for the cell's size, mostly for the ions' polarisation beyond it. The motion and its forces are only those within the cell. By the forces that set off that motion, the phonons' mean energy is 65 meV, and so the Huang–Rhys factor is 28. That makes the band 0.81 eV wide at half its height in the cold, and 0.88 eV at 300 K. The two states' parabolas cross 1.9 eV up, which is the classical barrier to capture without light. Any error in HSE06's gap passes into these energies. Stiff modes rule the phonons' mean energy, and far softer ones the atoms' motion, so that Huang–Rhys factor can't be trusted. This isn't the light of a transition within Sm's own d or f shells, which wasn't calculated. In our tests in GaN, this method's emission peaks were 0.15 to 0.9 eV too low.", "At a charge of +2 at least one starting structure didn't settle, or rearranged the whole cell, and is left out. The 4f electrons of Sm are held in the core, so any band edge, level or trapping that they would bring is left out. That near the conduction-band bottom, and at so high a charge, (0/−2) may not lie in the gap at all, given the error of the correction for the cell's size.", "By this method a hole also traps itself in the perfect crystal, by 1.06 eV, so no more than the rest of its depth binds it to the defect.", "O₂ is taken as no richer than at 1000 K and 1 bar, and all else is at 0 K. The supercell's shape and volume were held, and the strain around this Sm reaches its images, so the formation energies may be too high or too low.", "Another form of this crystal is 5 meV per atom lower, so this one may be unstable to a distortion that this supercell can't hold."]}, "run_times": {"this_property": ["Our DFT code, r²SCAN single point (32 atoms, 36 k-points): 11 s on 4 vCPUs (AMD EPYC).", "Our DFT code, HSE06 single point with band energies (32 atoms, 16 k-points, bands at 2 k-points): 62 s on 16 vCPUs (AMD EPYC).", "Our DFT code, r²SCAN single point with band energies (32 atoms, 54 k-points, bands at 4 k-points): 15 s on 4 vCPUs (AMD EPYC).", "Our DFT code, r²SCAN DFPT Γ-point phonons, permittivity and Born charges with their ground state (32 atoms, 36 k-points, further k-points of its own for the field's response): 47 s on 16 vCPUs (AMD EPYC).", "pydefect, finite-size charge corrections, 27 runs: 2 to 3 s each on 4 vCPUs, summing to 55 s.", "Our DFT code, r²SCAN single point, 6 runs (64 atoms, 1 k-point): from 5 s to 11 s (spin-polarised, charged cell) on 16 vCPUs (Intel Xeon), summing to 48 s.", "Our DFT code, r²SCAN single point (64 atoms, 1 k-point): 10 s on 4 vCPUs (Intel Xeon).", "Our DFT code, r²SCAN single point with band energies (32 atoms, 54 k-points, bands at 12 k-points): 16 s on 4 vCPUs (Intel Xeon).", "Its runs, timed or not, include those on the perfect crystal, and any on an element, but not those behind its hull of competing phases."]}}